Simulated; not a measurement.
{"formula": "KBaVO4", "space_group": "Pnma", "property": "large polarons", "method": {"name": "r²SCAN, by Fröhlich's model and Feynman's solution of it, from the band masses, the Born charges and the vibrations at Γ", "program": "dft", "known_error": "In our tests on six simple semiconductors and halides, the electrons' coupling lay within 20% of the value that follows from measurements in five (listed by Devreese, arXiv:cond-mat/0004497) and was half of it in CuCl (whose measured phonon we took from memory), and holes, edges of d or f bands and compounds of Pb, Bi or Po weren't tested."}, "notes": ["Masses are in electron masses, at the polar phonons' energy from each band edge, and α is the Fröhlich coupling. The model leaves out short-range forces, which can trap a carrier whatever its α.", "Here k is in the reciprocal vectors of the cell that is given.", "The remaining notes are on the crystal's structure and ground state.", "In a chromate or an alkali metal's vanadate, the gap in r²SCAN can be too wide, as four were by 15 to 23% in our tests."], "caution": "Some of these results are doubtful; see the notes after them.", "structure": {"cell": {"a": 7.772, "b": 5.887, "c": 10.393}, "sites": [["K", "4c", 0.1607, 0.25, 0.0768], ["Ba", "4c", 0.4932, 0.25, 0.8051], ["V", "4c", 0.2304, 0.25, 0.4177], ["O", "4c", 0.0114, 0.25, 0.4238], ["O", "4c", 0.308, 0.25, 0.5726], ["O", "8d", 0.2015, 0.5104, 0.8398]], "relaxed_in": "r²SCAN", "starting_structure": "a measured one from the Crystallography Open Database"}, "values": {"electron_frohlich_coupling": null, "electron_polaron_binding_meV": null, "electron_polaron_mass_m_e": null, "hole_frohlich_coupling": null, "hole_polaron_binding_meV": null, "hole_polaron_mass_m_e": null, "mean_longitudinal_polar_phonon_meV": null}, "ground_state": {"method": "r²SCAN", "program": "dft", "energy_above_hull_meV_per_atom": 0, "magnetic_order": "none"}, "notes_on_the_results": {"notes": ["A vibration at Γ is too near zero to tell whether the crystal would distort. It lies at 10i cm⁻¹, and its kinetic energy is 47% O and 36% Ba.", "ε∞ is 3.19. What follows is for the undistorted crystal, and leaves out any vibration that stays imaginary with the long wave's own field. By the others, 1/ε∞ − 1/ε₀, as a mean over directions, is 0.222. The longitudinal polar modes that screen most lie between 22 and 112 meV. One mean stands for them only roughly. Of all this, only ε∞ counts as a value.", "Electrons, at the zone-boundary point k = (0, 0.5, 0.5): the conductivity mass is 8.4, and α uses ⟨√m⟩² = 9.7, over 2 bands. Summed over the polar modes, α is 14.27, and with a mean phonon of 37 meV the length √(ħ/2mω) is 3.2 Å. The polaron is bound by 918 meV, and its mass is 16000. With the band's anisotropy, the coupling is taken to add to the polaron's mass as α = 18.23 would in a round band. The bands' mixing, which is left out, would make the polaron heavier. By direction and band, the masses run from about 4.0 to 41 or more, so one mass stands for them only roughly. The polaron's binding and mass are unsure, since so strongly coupled a carrier may well trap itself and hop, which a large polaron's model doesn't describe. None of these numbers for the electrons counts as a value, since the crystal may distort, and since in r²SCAN another valley at a point near k = (0.16, 0, 0), or a flat stretch of the band, lies within 0.05 eV of their edge, and the model leaves that out.", "Holes, at Γ: the conductivity mass is 3.1, and α uses ⟨√m⟩² = 3.4, over 2 bands. Summed over the polar modes, α is 8.20, and with a mean phonon of 38 meV the length √(ħ/2mω) is 5.4 Å. The polaron is bound by 383 meV, and its mass is 250. With the band's anisotropy, the coupling is taken to add to the polaron's mass as α = 9.44 would in a round band. The bands' mixing, which is left out, would make the polaron heavier. By direction and band, the masses run from about 2.0 to 7.9 or more, so one mass stands for them only roughly. The polaron's binding and mass are unsure, since so strongly coupled a carrier may well trap itself and hop, which a large polaron's model doesn't describe. None of these numbers for the holes counts as a value, since the crystal may distort, and since in r²SCAN another valley at a point near k = (0, 0.34, 0.29), or a flat stretch of the band, lies within 0.05 eV of their edge, and the model leaves that out."]}, "run_times": {"this_property": ["r²SCAN DFPT Γ-point phonons, permittivity and Born charges with their ground state (28 atoms, 24 k-points, further k-points of its own for the field's response): 4.8 min on 4 vCPUs (Intel Xeon Platinum 8259CL).", "r²SCAN single point with band energies, 4 runs (28 atoms, 24 k-points): from 7 s (bands at 14 k-points) to 15 s (bands at 56 k-points) on 16 vCPUs (AMD EPYC), summing to 45 s.", "r²SCAN single point with band energies, 2 runs (28 atoms, 24 k-points, bands at 7 k-points): 15 to 17 s each on 4 vCPUs (AMD EPYC).", "Together these used 33 vCPU-minutes."]}}